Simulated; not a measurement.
{"formula": "CsLi2As", "space_group": "Pmmn", "property": "band gap", "method": {"name": "HSE06, without phonons or spin–orbit coupling, but for the values that name the coupling", "program": "dft", "known_error": "In our tests on 150 semiconductors to which it gave 1 to 4 eV, HSE06 missed the measured gap by 0.3 eV on average, and was up to about 1 eV too narrow in ionic ones."}, "values": {"band_gap_eV": 1.42, "gap_type": "direct", "valence_top_at": "Γ", "conduction_bottom_at": "Γ", "least_direct_gap_eV": 1.42, "band_gap_with_spin_orbit_eV": 1.42}, "structure": {"origin_choice": 2, "cell": {"a": 4.468, "b": 7.011, "c": 6.735}, "sites": [["Cs", "2a", 0.25, 0.25, 0.0927], ["Li", "4e", 0.25, 0.0643, 0.5773], ["As", "2b", 0.25, 0.75, 0.3725]], "relaxed_in": "r²SCAN+rVV10", "starting_structure": "a calculated one, made by putting other elements into a structure from the Materials Project or the Crystallography Open Database and relaxing it with the learned potential PET-OMat"}, "ground_state": {"method": "r²SCAN+rVV10", "program": "dft", "energy_above_hull_meV_per_atom": 0, "band_gap_eV": 1.15, "magnetic_order": "none"}, "notes_on_the_results": {"notes": ["Spin–orbit coupling doesn't change the gap in r²SCAN on this structure, and so is taken not to change HSE06's."]}, "run_times": {"this_property": ["HSE06 single point with band energies (8 atoms, 64 k-points, bands at 2 k-points): 20 s on 16 vCPUs (Intel Xeon).", "r²SCAN single point, 2 runs (8 atoms): 9 s (48 k-points) and 11 s (180 k-points) on 4 vCPUs (Intel Xeon).", "r²SCAN single point with band energies, 2 runs (8 atoms, 48 k-points): 12 s (bands at 84 k-points) and 12 s (bands at 15 k-points) on 4 vCPUs (Intel Xeon).", "r²SCAN+SOC single point with band energies (8 atoms, 48 k-points, with a search for the band edges over many further k-points): 5 s on 16 vCPUs (AMD EPYC).", "Together these used 9.6 vCPU-minutes.", "Of these, the runs added for a study of the band edges with spin–orbit coupling (methods run: r²SCAN, r²SCAN+SOC) used 4.3 vCPU-minutes.", "A calculation may also rest on runs that weren't added for it."]}}